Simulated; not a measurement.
{"material": "amorphous Zr₀.₈Dy₀.₂O₁.₉ on InGaAs₂", "family": "amorphous insulators on silicon, germanium and other cubic channels", "design": {"channel": "InGaAs2", "host": "Zr", "guest": "Dy", "share": 0.2, "nitrogen": 0}, "what": "one periodic stack of amorphous Zr₀.₈Dy₀.₂O₁.₉ and InGaAs₂(001), with two interfaces", "formula": "Dy10Ga24In24Zr40As40O107", "method": "A stack is periodic, with two abrupt interfaces on InGaAs₂(001), and has no native oxide, interlayer or hydrogen. No fixed charge is added. Both of the channel's faces end in Ga and In. The insulator has just enough extra anions to take the electrons of the faces' cut bonds. The channel is an unstrained, ordered cell of eight atoms, and not a random alloy. The insulator was melted and quenched between the faces by the learned potential PET-MAD, with every mass set to 25 u, under restraints that keep the channel whole, its back bonds free of anions, the anions apart and the film unpolarised. Then r²SCAN relaxed it for up to about eight steps at one k-point, with the channel's inner planes held, and lined up the two sides by the potentials at their atoms. The insulator's edges are medians over 3 cells of the glass alone, which PET-MAD quenched and r²SCAN relaxed. They are from PBE0 with 1/ε∞ of exact exchange, in one snapshot of PET-MAD's zero-point and 300 K vibrations. The channel's edges are HSE06's at r²SCAN's lattice, with the valence edge raised as spin–orbit coupling raises r²SCAN's. The code is our DFT code, but for the channel's lattice and spin–orbit shift and the glass's ε∞, which are VASP's. VASP is version 6.6.1, in our patched build r9 for the channel, and its unpatched build for the permittivity. Stacks and cells of the glass are tested by their structures, with limits of our own, and those that fail are left out of the means. A stack fails if no chain of bonds leads through its insulator, if it holds a molecule of N₂, or if it partly crystallised. A cell of the glass fails for either of the last two reasons, and also counts as partly crystallised if neighbouring cations' bond-order vectors q₆ overlap by over 0.5 on average. One with a bond between two anions is also run in r²SCAN on 2×2×2 k-points, and fails unless it has a gap of at least 0.5 eV there. Any that fail several tests are counted under only one. The method's own check against measurements was made without these tests.", "check_against_measurements": {"summary": "This method failed its check, against internal photoemission from one group on 12 channels and photoemission from seven groups on silicon. Between channels, a change in the insulator's conduction edge over the channel's valence edge was 0.68 eV off (root mean square), where 0.5 was allowed and predicting no change gives 0.70. A change of insulator was 0.69 eV off for electrons, against 0.64, and 0.87 for holes, against 0.92. Without silica, both were about twice as far off as predicting no change. Against internal photoemission, the conduction edges of insulators other than silica lay 0.5 eV too low on silicon, on average, and 0.5 eV too high on germanium. Barriers for holes were 0.7 eV too high on average, and Al₂O₃'s and HfO₂'s on silicon 0.9 to 2.3 eV too high. Nine of the alloy channels weren't compared, SiGe among them. The channel's gap, which the barrier for electrons subtracts, is unchecked, as are the density, the permittivity and the bonds.", "properties": {}}, "known_limit": "Where our DFT code holds a lanthanide's 4f shell in the core, it uses pslibrary's PAW files with an added f projector. That projector was set by agreement with VASP, so a repeat in VASP isn't wholly independent.", "caveats": ["The potential feels no long-range field, and it sets where the ions near the interface end up, and so the interface's dipole. Melting eight pairs again in r²SCAN moved their mean barriers by up to 0.7 eV, and the standard errors leave that out.", "A stack has a gap if r²SCAN gives it over 0.3 eV at its one k-point. The others are averaged in, and the mean is unsound if they are the majority.", "The learned potential treated Dy as Y. DFT has Dy with its 4f shell in the core, so the edges leave out any 4f levels.", "By our own rule, a cell is partly crystallised if its cations' strongest Bragg peak is over half a perfect crystal's. Glassy ones have 0.15 to 0.4 of it, and some lie between.", "The hybrid's gaps of these glasses can miss those of real films by about 2 eV either way. Silica's is 9.9 eV against a measured 8.9 (Afanas'ev and Stesmans, 2000)."], "this_stack": {"electron_barrier_ev": 2.32, "hole_barrier_ev": 2.367, "r2scan_gap_at_one_k_point_ev": 1.367}, "mean_of_all_stacks": {"electron_barrier_ev": 2.265, "hole_barrier_ev": 2.423, "percent_with_a_gap": 100.0}, "stacks_in_the_mean": "10 of 10", "partly_crystallised": false, "strongest_bragg_peak_of_the_cations": 0.269, "mean_atom_of_the_channel_faces": {"bonds_to_insulator_anions": 2.188, "bonds_to_insulator_cations": 0.062, "bonds_along_the_face": 0.0, "share_with_under_four_bonds": 0.0}, "largest_force_left_ev_angstrom": 0.116, "quench_ps": 13.8, "structure_from_learned_potential": {"lattice_angstrom": [[11.782, 0.0, 0.0], [0.0, 11.782, 0.0], [0.0, 0.0, 32.754]], "sites_fractional": [["Ga", 0.0384, 0.0136, 0.4391], ["In", 0.2655, 0.2776, 0.4358], ["Ga", 0.9977, 0.5165, 0.4556], ["In", 0.2156, 0.7246, 0.4614], ["Ga", 0.5212, 0.0379, 0.4524], ["In", 0.7744, 0.2179, 0.455], ["Ga", 0.5068, 0.5194, 0.4525], ["In", 0.7507, 0.7401, 0.443], ["As", 0.1079, 0.3945, 0.4044], ["As", 0.3986, 0.1336, 0.4018], ["As", 0.1324, 0.8622, 0.404], ["As", 0.3806, 0.6374, 0.4104], ["As", 0.6308, 0.3737, 0.4124], ["As", 0.9032, 0.1283, 0.3997], ["As", 0.6173, 0.8884, 0.409], ["As", 0.89, 0.6208, 0.402], ["Ga", 0.0048, 0.2609, 0.3575], ["In", 0.2576, 0.0022, 0.3601], ["Ga", 0.005, 0.7511, 0.3592], ["In", 0.2581, 0.5113, 0.3604], ["Ga", 0.5151, 0.2616, 0.3608], ["In", 0.7531, 0.0035, 0.3598], ["Ga", 0.4984, 0.7571, 0.3627], ["In", 0.7469, 0.4947, 0.3607], ["As", 0.1151, 0.125, 0.3147], ["As", 0.385, 0.375, 0.3147], ["As", 0.1151, 0.625, 0.3147], ["As", 0.385, 0.875, 0.3147], ["As", 0.6151, 0.125, 0.3147], ["As", 0.885, 0.375, 0.3147], ["As", 0.6151, 0.625, 0.3147], ["As", 0.885, 0.875, 0.3147], ["Ga", 0.0, 0.0, 0.2698], ["In", 0.25, 0.25, 0.2698], ["Ga", 0.0, 0.5, 0.2698], ["In", 0.25, 0.75, 0.2698], ["Ga", 0.5, 0.0, 0.2698], ["In", 0.75, 0.25, 0.2698], ["Ga", 0.5, 0.5, 0.2698], ["In", 0.75, 0.75, 0.2698], ["As", 0.1151, 0.375, 0.2248], ["As", 0.385, 0.125, 0.2248], ["As", 0.1151, 0.875, 0.2248], ["As", 0.385, 0.625, 0.2248], ["As", 0.6151, 0.375, 0.2248], ["As", 0.885, 0.125, 0.2248], ["As", 0.6151, 0.875, 0.2248], ["As", 0.885, 0.625, 0.2248], ["Ga", 0.0, 0.25, 0.1799], ["In", 0.25, 0.0, 0.1799], ["Ga", 0.0, 0.75, 0.1799], ["In", 0.25, 0.5, 0.1799], ["Ga", 0.5, 0.25, 0.1799], ["In", 0.75, 0.0, 0.1799], ["Ga", 0.5, 0.75, 0.1799], ["In", 0.75, 0.5, 0.1799], ["As", 0.1151, 0.125, 0.1349], ["As", 0.385, 0.375, 0.1349], ["As", 0.1151, 0.625, 0.1349], ["As", 0.385, 0.875, 0.1349], ["As", 0.6151, 0.125, 0.1349], ["As", 0.885, 0.375, 0.1349], ["As", 0.6151, 0.625, 0.1349], ["As", 0.885, 0.875, 0.1349], ["Ga", 0.9959, 0.004, 0.0897], ["In", 0.2529, 0.2475, 0.0896], ["Ga", 0.9993, 0.4973, 0.0909], ["In", 0.2526, 0.7511, 0.0863], ["Ga", 0.495, 0.0002, 0.0913], ["In", 0.7539, 0.2549, 0.0878], ["Ga", 0.492, 0.5084, 0.0884], ["In", 0.7527, 0.7489, 0.0904], ["As", 0.1284, 0.3893, 0.0462], ["As", 0.3685, 0.1061, 0.0449], ["As", 0.0997, 0.8735, 0.044], ["As", 0.3922, 0.6388, 0.0357], ["As", 0.6107, 0.3848, 0.0459], ["As", 0.9062, 0.142, 0.0406], ["As", 0.6192, 0.8822, 0.0498], ["As", 0.8767, 0.6108, 0.045], ["Ga", 0.0498, 0.2636, 0.9946], ["In", 0.2005, 0.0132, 0.9939], ["Ga", 0.9996, 0.7237, 0.0025], ["In", 0.2314, 0.5285, 0.9944], ["Ga", 0.5002, 0.2365, 0.0116], ["In", 0.7346, 0.0349, 0.0115], ["Ga", 0.531, 0.7787, 0.9924], ["In", 0.7063, 0.5395, 0.9987], ["O", 0.6781, 0.8371, 0.6521], ["O", 0.0345, 0.5275, 0.64], ["Zr", 0.6224, 0.4498, 0.5956], ["O", 0.8036, 0.5729, 0.8379], ["O", 0.7034, 0.4343, 0.785], ["Zr", 0.7003, 0.5629, 0.8849], ["Zr", 0.4492, 0.9085, 0.5472], ["Dy", 0.7293, 0.2801, 0.7368], ["O", 0.0361, 0.0018, 0.7179], ["O", 0.4278, 0.3752, 0.7233], ["O", 0.7601, 0.1834, 0.926], ["Zr", 0.0439, 0.3515, 0.6529], ["Zr", 0.6321, 0.0383, 0.6769], ["Dy", 0.9993, 0.7211, 0.6476], ["Zr", 0.7941, 0.8938, 0.6032], ["O", 0.6811, 0.4288, 0.7013], ["O", 0.6649, 0.9545, 0.873], ["Zr", 0.3245, 0.3721, 0.6699], ["O", 0.8918, 0.8696, 0.6659], ["O", 0.1028, 0.1127, 0.5431], ["Zr", 0.8214, 0.3272, 0.92], ["O", 0.4037, 0.3947, 0.8033], ["Zr", 0.3379, 0.5072, 0.7616], ["O", 0.185, 0.9049, 0.9423], ["O", 0.9803, 0.4733, 0.7903], ["O", 0.3777, 0.3154, 0.8782], ["Zr", 0.6396, 0.6666, 0.527], ["Dy", 0.1441, 0.9418, 0.5917], ["O", 0.5566, 0.0184, 0.5639], ["O", 0.1924, 0.7324, 0.8624], ["Dy", 0.473, 0.8689, 0.7437], ["O", 0.1097, 0.6482, 0.9706], ["O", 0.278, 0.9555, 0.8482], ["O", 0.3947, 0.3875, 0.4604], ["O", 0.8755, 0.2669, 0.7813], ["O", 0.7884, 0.9851, 0.5514], ["Zr", 0.567, 0.7303, 0.6234], ["Zr", 0.7728, 0.8013, 0.7084], ["Zr", 0.5347, 0.5299, 0.6932], ["O", 0.0157, 0.7495, 0.796], ["O", 0.2651, 0.6392, 0.7914], ["Zr", 0.8629, 0.4257, 0.5566], ["O", 0.9289, 0.965, 0.4744], ["Zr", 0.0693, 0.4446, 0.9084], ["O", 0.3471, 0.2074, 0.6848], ["O", 0.2808, 0.6064, 0.6098], ["Zr", 0.2743, 0.0978, 0.5105], ["O", 0.9174, 0.7783, 0.9565], ["Zr", 0.6493, 0.0746, 0.8223], ["O", 0.5727, 0.5538, 0.8463], ["Zr", 0.264, 0.3155, 0.8303], ["O", 0.5122, 0.3552, 0.5638], ["Zr", 0.3386, 0.0312, 0.6726], ["O", 0.0394, 0.9768, 0.8], ["Zr", 0.3804, 0.3763, 0.5208], ["O", 0.8141, 0.0246, 0.8065], ["O", 0.4096, 0.2002, 0.5222], ["O", 0.6832, 0.7335, 0.8913], ["O", 0.4741, 0.8796, 0.9567], ["O", 0.2668, 0.7372, 0.5211], ["O", 0.1602, 0.0963, 0.462], ["O", 0.8666, 0.6562, 0.6886], ["Zr", 0.3723, 0.6437, 0.5525], ["O", 0.4678, 0.5351, 0.5104], ["O", 0.1936, 0.0339, 0.6449], ["O", 0.005, 0.5751, 0.5594], ["O", 0.7674, 0.0466, 0.6404], ["O", 0.3385, 0.8594, 0.6904], ["O", 0.7325, 0.5374, 0.5539], ["O", 0.08, 0.1901, 0.7712], ["Zr", 0.3164, 0.2552, 0.9326], ["Zr", 0.938, 0.0207, 0.5308], ["O", 0.7186, 0.3805, 0.869], ["Zr", 0.813, 0.5037, 0.6739], ["O", 0.9138, 0.8491, 0.8763], ["O", 0.4219, 0.3125, 0.9714], ["O", 0.9055, 0.1891, 0.5067], ["Zr", 0.9382, 0.0882, 0.7649], ["O", 0.0225, 0.5944, 0.8897], ["Dy", 0.1021, 0.5942, 0.8237], ["O", 0.6404, 0.6826, 0.9724], ["O", 0.9387, 0.3607, 0.8743], ["O", 0.1303, 0.7382, 0.7042], ["O", 0.2102, 0.4145, 0.9436], ["O", 0.2044, 0.3746, 0.6232], ["O", 0.3111, 0.5423, 0.6981], ["Zr", 0.1989, 0.0607, 0.8107], ["O", 0.7322, 0.3168, 0.5589], ["O", 0.9834, 0.2013, 0.6464], ["O", 0.6559, 0.5786, 0.6457], ["O", 0.4298, 0.8047, 0.8721], ["O", 0.0245, 0.3518, 0.5732], ["O", 0.8169, 0.4315, 0.6191], ["O", 0.804, 0.7283, 0.5057], ["Zr", 0.1477, 0.5131, 0.5891], ["O", 0.2189, 0.2843, 0.503], ["O", 0.63, 0.1303, 0.4788], ["O", 0.6786, 0.6669, 0.7311], ["O", 0.5917, 0.215, 0.785], ["Dy", 0.6017, 0.0816, 0.9256], ["O", 0.7499, 0.4795, 0.9396], ["O", 0.2657, 0.4905, 0.5433], ["O", 0.2968, 0.9897, 0.5571], ["O", 0.7231, 0.7681, 0.8082], ["O", 0.1497, 0.3478, 0.7005], ["Zr", 0.6484, 0.6021, 0.7873], ["O", 0.6679, 0.7854, 0.5752], ["Zr", 0.9607, 0.7234, 0.532], ["O", 0.9626, 0.9898, 0.6032], ["O", 0.0414, 0.8698, 0.5366], ["O", 0.8847, 0.8654, 0.7497], ["Zr", 0.3106, 0.7899, 0.8246], ["O", 0.4788, 0.429, 0.645], ["O", 0.5376, 0.5978, 0.58], ["Zr", 0.4441, 0.2071, 0.7433], ["Zr", 0.9396, 0.0484, 0.6643], ["Dy", 0.5946, 0.1819, 0.5428], ["Dy", 0.5469, 0.3422, 0.8406], ["O", 0.8373, 0.1196, 0.7153], ["Zr", 0.5802, 0.8204, 0.8451], ["Zr", 0.848, 0.4068, 0.8214], ["O", 0.5871, 0.1725, 0.8657], ["O", 0.1941, 0.4121, 0.7783], ["Zr", 0.2794, 0.7141, 0.6659], ["O", 0.2416, 0.884, 0.774], ["O", 0.419, 0.0409, 0.7305], ["Zr", 0.7921, 0.8385, 0.9207], ["O", 0.0578, 0.6461, 0.4803], ["O", 0.4959, 0.7592, 0.5198], ["O", 0.6356, 0.6163, 0.4662], ["O", 0.5943, 0.1843, 0.7049], ["O", 0.924, 0.3878, 0.7033], ["O", 0.6066, 0.1423, 0.9892], ["O", 0.1829, 0.1779, 0.8534], ["Zr", 0.0541, 0.2671, 0.521], ["O", 0.1637, 0.783, 0.626], ["O", 0.9003, 0.7594, 0.5906], ["O", 0.3182, 0.1796, 0.7878], ["O", 0.5039, 0.5593, 0.7553], ["O", 0.4197, 0.7887, 0.5953], ["O", 0.5418, 0.9599, 0.8049], ["O", 0.6435, 0.9217, 0.7231], ["O", 0.469, 0.6853, 0.6741], ["O", 0.1633, 0.4347, 0.8584], ["O", 0.7344, 0.961, 0.9535], ["Zr", 0.8794, 0.8496, 0.8136], ["Dy", 0.347, 0.9302, 0.9132], ["Zr", 0.0473, 0.3491, 0.7525], ["O", 0.9726, 0.344, 0.9539], ["Zr", 0.0846, 0.8501, 0.7482], ["O", 0.9471, 0.4156, 0.4967], ["O", 0.4796, 0.7531, 0.797], ["O", 0.4904, 0.0157, 0.6464], ["Dy", 0.0757, 0.7665, 0.9137], ["O", 0.1671, 0.1788, 0.9696], ["O", 0.3963, 0.1051, 0.9263], ["O", 0.4097, 0.9883, 0.4891]]}, "structure_after_r2scan": {"lattice_angstrom": [[11.782, 0.0, 0.0], [0.0, 11.782, 0.0], [0.0, 0.0, 32.754]], "sites_fractional": [["Ga", 0.0273, 0.0054, 0.4375], ["In", 0.2489, 0.2576, 0.4352], ["Ga", 0.9933, 0.5001, 0.4585], ["In", 0.2085, 0.7179, 0.4627], ["Ga", 0.5078, 0.0283, 0.4523], ["In", 0.7649, 0.2022, 0.4563], ["Ga", 0.5005, 0.508, 0.4513], ["In", 0.7444, 0.7295, 0.4441], ["As", 0.1018, 0.3879, 0.4045], ["As", 0.3933, 0.1266, 0.4005], ["As", 0.1255, 0.8534, 0.4043], ["As", 0.3757, 0.6337, 0.411], ["As", 0.6267, 0.3634, 0.4132], ["As", 0.896, 0.1258, 0.3992], ["As", 0.6125, 0.8802, 0.4101], ["As", 0.8887, 0.614, 0.4038], ["Ga", 0.0009, 0.2576, 0.3574], ["In", 0.2515, 0.9947, 0.3606], ["Ga", 0.9993, 0.7449, 0.3594], ["In", 0.2543, 0.507, 0.3614], ["Ga", 0.5106, 0.257, 0.3608], ["In", 0.7471, 0.9967, 0.3604], ["Ga", 0.4953, 0.7529, 0.3629], ["In", 0.744, 0.4905, 0.3619], ["As", 0.1151, 0.125, 0.3147], ["As", 0.385, 0.375, 0.3147], ["As", 0.1151, 0.625, 0.3147], ["As", 0.385, 0.875, 0.3147], ["As", 0.6151, 0.125, 0.3147], ["As", 0.885, 0.375, 0.3147], ["As", 0.6151, 0.625, 0.3147], ["As", 0.885, 0.875, 0.3147], ["Ga", 0.0, 0.0, 0.2698], ["In", 0.25, 0.25, 0.2698], ["Ga", 0.0, 0.5, 0.2698], ["In", 0.25, 0.75, 0.2698], ["Ga", 0.5, 0.0, 0.2698], ["In", 0.75, 0.25, 0.2698], ["Ga", 0.5, 0.5, 0.2698], ["In", 0.75, 0.75, 0.2698], ["As", 0.1151, 0.375, 0.2248], ["As", 0.385, 0.125, 0.2248], ["As", 0.1151, 0.875, 0.2248], ["As", 0.385, 0.625, 0.2248], ["As", 0.6151, 0.375, 0.2248], ["As", 0.885, 0.125, 0.2248], ["As", 0.6151, 0.875, 0.2248], ["As", 0.885, 0.625, 0.2248], ["Ga", 0.0, 0.25, 0.1799], ["In", 0.25, 0.0, 0.1799], ["Ga", 0.0, 0.75, 0.1799], ["In", 0.25, 0.5, 0.1799], ["Ga", 0.5, 0.25, 0.1799], ["In", 0.75, 0.0, 0.1799], ["Ga", 0.5, 0.75, 0.1799], ["In", 0.75, 0.5, 0.1799], ["As", 0.1151, 0.125, 0.1349], ["As", 0.385, 0.375, 0.1349], ["As", 0.1151, 0.625, 0.1349], ["As", 0.385, 0.875, 0.1349], ["As", 0.6151, 0.125, 0.1349], ["As", 0.885, 0.375, 0.1349], ["As", 0.6151, 0.625, 0.1349], ["As", 0.885, 0.875, 0.1349], ["Ga", 0.9982, 0.0004, 0.09], ["In", 0.2522, 0.2473, 0.0899], ["Ga", 0.0008, 0.4951, 0.0912], ["In", 0.2561, 0.7483, 0.0855], ["Ga", 0.4952, 0.0004, 0.0899], ["In", 0.7517, 0.2554, 0.088], ["Ga", 0.4933, 0.5071, 0.0874], ["In", 0.7491, 0.7517, 0.09], ["As", 0.1268, 0.3864, 0.0458], ["As", 0.3603, 0.1015, 0.0449], ["As", 0.1003, 0.8688, 0.0442], ["As", 0.3956, 0.637, 0.0329], ["As", 0.609, 0.3812, 0.0436], ["As", 0.9062, 0.14, 0.0421], ["As", 0.6285, 0.894, 0.0477], ["As", 0.8742, 0.6077, 0.0471], ["Ga", 0.0424, 0.254, 0.9971], ["In", 0.1965, 0.0032, 0.9909], ["Ga", 0.9983, 0.718, 0.0046], ["In", 0.2274, 0.5224, 0.993], ["Ga", 0.4936, 0.2294, 0.0112], ["In", 0.7434, 0.048, 0.0019], ["Ga", 0.5391, 0.7876, 0.9923], ["In", 0.7118, 0.5388, 0.9976], ["O", 0.6672, 0.8069, 0.6527], ["O", 0.0688, 0.5172, 0.6432], ["Zr", 0.5928, 0.4228, 0.5961], ["O", 0.793, 0.5325, 0.8347], ["O", 0.6881, 0.3892, 0.7862], ["Zr", 0.6895, 0.5305, 0.8815], ["Zr", 0.4317, 0.8881, 0.5445], ["Dy", 0.7033, 0.2402, 0.7393], ["O", 0.0151, 0.9689, 0.7188], ["O", 0.4118, 0.3441, 0.7224], ["O", 0.7477, 0.1609, 0.9385], ["Zr", 0.0186, 0.3354, 0.6491], ["Zr", 0.6221, 0.0015, 0.6788], ["Dy", 0.9919, 0.6903, 0.6463], ["Zr", 0.7838, 0.8671, 0.6036], ["O", 0.6584, 0.3863, 0.7015], ["O", 0.6289, 0.9199, 0.8736], ["Zr", 0.302, 0.3384, 0.6699], ["O", 0.8786, 0.8393, 0.6668], ["O", 0.0846, 0.0928, 0.5407], ["Zr", 0.8051, 0.3034, 0.9241], ["O", 0.389, 0.359, 0.8021], ["Zr", 0.3258, 0.4774, 0.7623], ["O", 0.1731, 0.8852, 0.9417], ["O", 0.9647, 0.4218, 0.7919], ["O", 0.3608, 0.2834, 0.8771], ["Zr", 0.6333, 0.6439, 0.5273], ["Dy", 0.1323, 0.9145, 0.5908], ["O", 0.5369, 0.0006, 0.5619], ["O", 0.1649, 0.7023, 0.8615], ["Dy", 0.4544, 0.8393, 0.7446], ["O", 0.1051, 0.6413, 0.9719], ["O", 0.2603, 0.9275, 0.8476], ["O", 0.3788, 0.3739, 0.457], ["O", 0.8316, 0.2076, 0.7899], ["O", 0.7776, 0.9592, 0.552], ["Zr", 0.5526, 0.706, 0.623], ["Zr", 0.7638, 0.766, 0.7077], ["Zr", 0.5159, 0.4942, 0.6925], ["O", 0.9905, 0.7117, 0.7956], ["O", 0.2417, 0.6024, 0.7926], ["Zr", 0.8537, 0.4124, 0.5655], ["O", 0.9171, 0.9564, 0.4727], ["Zr", 0.056, 0.4132, 0.909], ["O", 0.3299, 0.1751, 0.6849], ["O", 0.2837, 0.5846, 0.6079], ["Zr", 0.2594, 0.0821, 0.5097], ["O", 0.9088, 0.7617, 0.9595], ["Zr", 0.629, 0.0374, 0.8247], ["O", 0.5606, 0.5172, 0.8431], ["Zr", 0.2461, 0.2824, 0.8296], ["O", 0.4925, 0.3353, 0.5596], ["Zr", 0.3254, 0.9979, 0.673], ["O", 0.0164, 0.9434, 0.8014], ["Zr", 0.3645, 0.3602, 0.5165], ["O", 0.7889, 0.9765, 0.8094], ["O", 0.3961, 0.1829, 0.5185], ["O", 0.6598, 0.6964, 0.8904], ["O", 0.4803, 0.8755, 0.9519], ["O", 0.2656, 0.7369, 0.5218], ["O", 0.1527, 0.0856, 0.4595], ["O", 0.8683, 0.6276, 0.6905], ["Zr", 0.3652, 0.6265, 0.5503], ["O", 0.4623, 0.517, 0.5083], ["O", 0.1814, 0.0012, 0.6451], ["O", 0.995, 0.5504, 0.5635], ["O", 0.7543, 0.0174, 0.6407], ["O", 0.3266, 0.8249, 0.6902], ["O", 0.7222, 0.5146, 0.5571], ["O", 0.0476, 0.1586, 0.7686], ["Zr", 0.3059, 0.2406, 0.9344], ["Zr", 0.9243, 0.0003, 0.53], ["O", 0.704, 0.3464, 0.8719], ["Zr", 0.7902, 0.4818, 0.6819], ["O", 0.8837, 0.7982, 0.8778], ["O", 0.4212, 0.3015, 0.9684], ["O", 0.8832, 0.1745, 0.5096], ["Zr", 0.9087, 0.0488, 0.767], ["O", 0.0069, 0.5622, 0.8923], ["Dy", 0.0784, 0.5607, 0.8244], ["O", 0.6639, 0.6985, 0.9734], ["O", 0.923, 0.3237, 0.8772], ["O", 0.1158, 0.7132, 0.7035], ["O", 0.1997, 0.3992, 0.944], ["O", 0.1955, 0.344, 0.6198], ["O", 0.3028, 0.513, 0.6986], ["Zr", 0.1755, 0.0273, 0.8097], ["O", 0.7134, 0.3036, 0.5753], ["O", 0.9732, 0.1783, 0.6527], ["O", 0.6443, 0.5412, 0.6452], ["O", 0.4045, 0.769, 0.8726], ["O", 0.0117, 0.3256, 0.5767], ["O", 0.8597, 0.4233, 0.6279], ["O", 0.7989, 0.7058, 0.5064], ["Zr", 0.1491, 0.4899, 0.5897], ["O", 0.2012, 0.2696, 0.5034], ["O", 0.6184, 0.1188, 0.4797], ["O", 0.6858, 0.6074, 0.7273], ["O", 0.5644, 0.1784, 0.7868], ["Dy", 0.5758, 0.0473, 0.928], ["O", 0.7376, 0.4647, 0.9395], ["O", 0.2572, 0.4819, 0.5391], ["O", 0.2809, 0.9729, 0.5559], ["O", 0.6976, 0.725, 0.8067], ["O", 0.1353, 0.3267, 0.6966], ["Zr", 0.6429, 0.5576, 0.7857], ["O", 0.6613, 0.7581, 0.576], ["Zr", 0.9533, 0.699, 0.533], ["O", 0.9525, 0.9658, 0.6048], ["O", 0.0272, 0.8492, 0.5351], ["O", 0.8643, 0.8346, 0.7509], ["Zr", 0.2855, 0.758, 0.8241], ["O", 0.4612, 0.3966, 0.6432], ["O", 0.5234, 0.578, 0.579], ["Zr", 0.4219, 0.1754, 0.7439], ["Zr", 0.9257, 0.0209, 0.6652], ["Dy", 0.5788, 0.1643, 0.5434], ["Dy", 0.532, 0.3079, 0.8404], ["O", 0.8117, 0.083, 0.7165], ["Zr", 0.5545, 0.7829, 0.845], ["Zr", 0.8339, 0.3559, 0.8232], ["O", 0.5755, 0.1417, 0.8686], ["O", 0.1828, 0.3769, 0.7762], ["Zr", 0.2651, 0.6815, 0.6656], ["O", 0.2149, 0.8524, 0.7744], ["O", 0.3924, 0.0083, 0.7323], ["Zr", 0.7653, 0.7955, 0.9282], ["O", 0.0576, 0.6282, 0.4832], ["O", 0.4926, 0.7408, 0.519], ["O", 0.6311, 0.6028, 0.4657], ["O", 0.5726, 0.1444, 0.7071], ["O", 0.9106, 0.3664, 0.7056], ["O", 0.5845, 0.1197, 0.9899], ["O", 0.1587, 0.1474, 0.851], ["Zr", 0.0361, 0.252, 0.5222], ["O", 0.1552, 0.7562, 0.6245], ["O", 0.8932, 0.7371, 0.5906], ["O", 0.2918, 0.1479, 0.7865], ["O", 0.4925, 0.5312, 0.7549], ["O", 0.4129, 0.7714, 0.5938], ["O", 0.5218, 0.9248, 0.8044], ["O", 0.6268, 0.8794, 0.7237], ["O", 0.4587, 0.6526, 0.6726], ["O", 0.1458, 0.4018, 0.8576], ["O", 0.7235, 0.9383, 0.9516], ["Zr", 0.8551, 0.8073, 0.8161], ["Dy", 0.3307, 0.9066, 0.9111], ["Zr", 0.0397, 0.3171, 0.7489], ["O", 0.9577, 0.3274, 0.9566], ["Zr", 0.06, 0.817, 0.7479], ["O", 0.9413, 0.3991, 0.4995], ["O", 0.4461, 0.7243, 0.797], ["O", 0.4804, 0.9828, 0.6483], ["Dy", 0.0557, 0.7417, 0.9139], ["O", 0.157, 0.1699, 0.9699], ["O", 0.3706, 0.0817, 0.9294], ["O", 0.3943, 0.9715, 0.4869]]}, "definitions": "The barrier for holes is the channel's valence edge less the insulator's, and that for electrons is the insulator's conduction edge less the channel's. By our own rule, the glass's valence edge passes over one filled level for every 20 anions, which in oxides usually puts it 0.2 to 0.7 eV under the highest, and with nitrogen can put it further. Its conduction edge passes over up to as many empty levels that are spread over fewer than ten atoms.", "run_times": ["r²SCAN and HSE06 on the channel's crystal in our DFT code (8 atoms): 279 s on 16 vCPUs (AMD EPYC).", "melt, quench and vibrations of the glass with PET-MAD, 6 runs (87 atoms): 857 to 2,019 s each on 4 vCPUs (AMD EPYC, Intel Xeon).", "r²SCAN relaxation of the glass in our DFT code, 6 runs (87 atoms): 115 to 360 s each on 16 vCPUs (AMD EPYC, Intel Xeon).", "levels of the glass in our DFT code, once with HSE06 and twice with dielectric-dependent PBE0, 6 runs (87 atoms): 137 to 393 s each on 16 vCPUs (AMD EPYC, Intel Xeon).", "melt and quench of the insulator on the channel with PET-MAD, 10 runs (245 atoms): 745 to 2,674 s each on 16 vCPUs (AMD EPYC, Intel Xeon).", "r²SCAN relaxation of the stack in our DFT code, 10 runs (245 atoms): 249 to 800 s each on 16 vCPUs (AMD EPYC, Intel Xeon)."]}